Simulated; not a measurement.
{"formula": "Mg2Al3CrS8", "space_group": "R-3m", "property": "band gap and magnetic moments under pressure", "method": {"name": "r²SCAN, from cells of slightly less and more volume with the shape and atoms relaxed, at 0 K", "program": "dft", "known_error": "In our tests of r²SCAN on nine mostly stiff crystals without moments, the gap's dE/d ln V was on average 1.0 eV from the measured one and its dE/dP 7 meV per GPa, though a soft crystal's error per GPa can be many times that, and those tests say nothing of a magnet's slopes."}, "notes": ["The remaining notes are on the crystal's structure and ground state.", "r²SCAN can choose the wrong magnetic order, or give one to a crystal that really has none."], "caution": "The crystal's structure or ground state is in some doubt; see the notes after the results.", "structure": {"cell": {"a": 7.184, "c": 17.699}, "sites": [["Mg", "6c", 0, 0, 0.3742], ["Al", "9d", 0.5, 0, 0.5], ["Cr", "3a", 0, 0, 0], ["S", "6c", 0, 0, 0.238], ["S", "18h", 0.1507, 0.8493, 0.0876]], "relaxed_in": "r²SCAN", "starting_structure": "a calculated one from the Materials Project"}, "values": {"gap_slope_with_pressure_meV_per_GPa": 17.5, "gap_slope_with_log_volume_eV": -1.54, "least_direct_gap_slope_with_log_volume_eV": -1.32, "log_moment_slope_with_log_volume": 0.3, "hydrostatic_bulk_modulus_GPa": 87.6}, "ground_state": {"method": "r²SCAN", "program": "dft", "energy_above_hull_meV_per_atom": 12, "band_gap_eV": 2.33, "magnetic_order": "antiferromagnetic"}, "notes_on_the_results": {"notes": ["With 2% less and more volume (steps of 0.02 in ln V), and the shape and atoms relaxed, in the same magnetic order, the pressure changes by +1.83 and −1.68 GPa, which is a bulk modulus of 87.6 GPa. Each 1% of volume changes a by 0.34% and c by 0.33%.", "The r²SCAN gap changes by +30 meV when squeezed and by −32 meV when stretched, so dE/d ln V is −1.54 eV and dE/dP is 17.5 meV per GPa.", "The least direct gap changes by +26 meV when squeezed and by −27 meV when stretched, so its dE/d ln V is −1.32 eV and its dE/dP is 15.0 meV per GPa.", "The integral of the spin density's size, which is 0.26 μB per atom, changes by −0.58% when squeezed and by +0.61% when stretched, so d ln m/d ln V is 0.30.", "The remaining notes are on the crystal's structure and ground state.", "Without a U, the gap in r²SCAN of a compound with moments on an open d shell can be several times too narrow."]}, "run_times": {"this_property": ["r²SCAN relaxation in a fixed cell, 5 runs (28 atoms, 108 k-points, spin-polarised): from 19 s (2 steps) to 32 s (4 steps) on 16 vCPUs, summing to 1.9 min.", "r²SCAN single point with band energies, 3 runs (28 atoms, 108 k-points, bands at 8 k-points, spin-polarised): 16 to 18 s each on 16 vCPUs, summing to 50 s.", "Together these used 45 vCPU-minutes."]}}